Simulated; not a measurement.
{"property": "adsorption energy", "adsorbate": "CF4", "adsorbate_name": "carbon tetrafluoride", "adsorbate_formula": "CF4", "surface": "bare bixbyite In₂O₃(111)", "series": ["Adsorption of the fluoromethanes on bare bixbyite In₂O₃(111), changing the number of F", "Adsorption of the fluorocarbons on bare bixbyite In₂O₃(111), changing the carbon frame", "Adsorption of compounds of C on bare bixbyite In₂O₃(111), changing the ligands", "Adsorption of CF4 on bare oxides, changing the oxide", "Adsorption of CF4 on bixbyite In₂O₃(111), changing how the surface is ended"], "definition": "The energy of the slab with one adsorbate, less those of the relaxed clean slab and the free adsorbate, so that a negative one means binding. It has no zero-point, thermal or spin–orbit term.", "method": "Plane-wave PAW DFT, with a dipole correction and Gaussian smearing of 0.01 eV, extrapolated to none. r²SCAN+rVV10 relaxed the slabs at a cutoff of 570 eV with the Γ point. rev-vdW-DF2, RPBE-D3, HSE06-D3 and ωB97M-V are self-consistent single points on those structures, at 510 eV (570 for ωB97M-V). D3 is the dftd3 library's, with zero damping for RPBE and Becke–Johnson damping for HSE06. The free adsorbate is in a box, at Γ. The DFT code's cutoffs are the middle of a smooth edge, and its single points have its search for lower electronic states. The slab's runs have no spin, and that with the adsorbate was tested for a magnetic state.", "slab": "The slab was cut from the bulk crystal, with 3 trilayers, of which the lowest is held. Its back is bare and relaxed. Its cell has 72 O and 48 In, and one adsorbate on one side, which is 0.56 per nm².", "search": "The learned potential PET-MAD with D3 and another learned potential proposed poses from 208 starts and 48 further moves. DFT took a few steps in 10 trials, and went on to relax 4. The search was for the whole molecule, and didn't look for its reactions, whose products may lie much lower. Starts were put in contact, so a barrier may lie between the gas and a structure here.", "known_errors": "Against 25 measured energies of small molecules on bare MgO, TiO₂ and ZnO, r²SCAN+rVV10 passed our check. It missed them by 0.12 eV on average (20% of their mean), always binding too strongly, and changes between like cases by 0.08 eV (23%). The other methods' errors in the energies were 9% in rev-vdW-DF2, 17% in RPBE-D3, 24% in HSE06-D3 and 19% in ωB97M-V. None of those adsorbates had F, so this case counts as unchecked. In 76 adsorptions of molecules on silicon and, less often, its oxide and nitride, mostly weak ones, the mean differences from our values corrected to CCSD(T) were 8% (0.05 eV) for r²SCAN+rVV10, 10% for rev-vdW-DF2, 12% for ωB97M-V, 15% for RPBE-D3 and 17% for HSE06-D3. In 70 random cases, two searches that were at least as thorough as this one differed by over 0.05 eV in five (by up to 1.2 eV, or about 50%), and in a sixth only one of them found a minimum with the molecule whole. So a lower structure is missed in a few per cent or more. In 25 cases, 1.3 to 2 times the area moved the energy by 0.02 eV on average (1%), and 0.19 at most. In 27 cases on nine crystalline faces, a slab half as thick again moved it by 0.01 eV on average (1%) and 0.08 at most, but on rutile TiO₂(110) the thickness moved it by up to 0.3 eV (12%).", "adsorption_energy_eV": {"r²SCAN+rVV10": -0.37, "rev-vdW-DF2": -0.19, "RPBE-D3": -0.12, "HSE06-D3": -0.23, "ωB97M-V": -0.34}, "agreement": "The 5 functionals agree on the sign. They span 0.25 eV, or 68% of r²SCAN+rVV10's value.", "in_r²SCAN+rVV10": {"geometry": {"about": "A bond here is a distance within 0.4 Å of the sum of two covalent radii, or 0.3 Å with H.", "binding": "No atom of it is within bonding distance of the surface, and it has no ordinary hydrogen bond.", "pair_that_comes_nearest_to_a_bond_ang": {"adsorbate F to surface In": 2.87}, "height_of_its_lowest_F_over_the_outermost_O_ang": 1.34, "its_most_changed_bonds_free_and_adsorbed_ang": {"C–F": [[1.324, 1.309], [1.324, 1.334], [1.324, 1.33], [1.324, 1.326]]}, "largest_move_in_the_slab_but_for_H_ang": {"O": 0.02}, "shortest_distance_to_its_periodic_images_ang": 12.36}, "parts_of_the_energy_eV": {"straining_the_slab": 0.0, "straining_the_adsorbate": 0.01, "joining_the_two_in_those_shapes": -0.38}, "rVV10's_term_within_the_whole_eV": -0.22, "bader_charges_e": {"net_on_the_adsorbate's_atoms": -0.03}, "dipole_of_the_free_adsorbate_debye": 0.0, "shift_of_the_vacuum_level_on_adsorption_eV": -0.18, "vibrations": {"about": "Harmonic and unscaled. The slab is fixed. Modes against the surface are rough, and those under 100 cm⁻¹ aren't listed.", "free_per_cm": [1242, 1238, 1238, 901, 623, 623, 623, 429, 429], "adsorbed_per_cm": [1280, 1205, 1184, 896, 623, 621, 619, 430, 429], "change_of_zero_point_energy_on_adsorption_eV": 0.01}, "structure": {"about": "In Å, from the slab's nearest atom, with z along the outward normal.", "cell_ang": [[14.324, 0.0, 0.0], [-7.162, 12.405, 0.0], [0.0, 0.0, 25.0]], "adsorbate": ["C 1.99 -1.06 3.05", "F 2.46 -2.15 2.45", "F 2.73 -0.01 2.70", "F 0.74 -0.85 2.64", "F 2.01 -1.22 4.35"], "nearest_atoms_of_the_slab": ["In 0.00 0.00 0.00", "In 4.01 0.11 0.13", "In 2.20 -3.39 -0.23", "O 3.86 2.18 0.73", "O 3.93 -4.25 0.59", "O -1.77 -0.90 0.60", "O 0.47 -2.23 -0.28", "O 1.99 0.60 -0.49", "O 5.50 -1.03 1.10", "O 3.60 -1.81 -0.75", "O -0.07 2.06 0.64", "In 1.91 2.79 0.24"]}}, "orbital_levels_from_the_vacuum_eV": {"about": "A thin slab's edges differ from a thick crystal's, and may be those of either face. An empty level within 1.2 eV of the vacuum is left out.", "r²SCAN+rVV10": {"clean_slab_over_the_whole_zone": {"highest_filled": -6.5, "lowest_empty": -5.09}, "free_adsorbate": {"highest_filled": -10.92}, "with_the_adsorbate_on_the_mesh": {"highest_filled": -6.33, "lowest_empty": -4.89, "shares_of_those_on_the_adsorbate": [0.0, 0.01]}}, "HSE06": {"clean_slab_over_the_whole_zone": {"highest_filled": -7.18, "lowest_empty": -4.79}, "free_adsorbate": {"highest_filled": -12.25}, "with_the_adsorbate_on_the_mesh": {"highest_filled": -7.02, "lowest_empty": -4.61, "shares_of_those_on_the_adsorbate": [0.0, 0.01]}}}, "runs_below": "They are those on the slab with its adsorbate, and any that ran out of memory. The references' had like inputs, and are left out with their warnings. The first steps were stopped after six on purpose, which the DFT code can call a failure.", "run_times": ["relaxations with a learned potential, and not DFT (125 atoms): 23 s on one shared H100.", "search for poses with the learned potential PET-MAD-S 1.6.0 and D3 (125 atoms): 1,238 s on 16 vCPUs (Intel Xeon).", "r²SCAN+rVV10 first steps from several poses in the DFT code, 3 runs (125 atoms): 363 to 845 s each on 8 vCPUs (AMD EPYC, Intel Xeon).", "r²SCAN+rVV10 relaxation, 4 runs (125 atoms): 36 to 313 s each on 8 vCPUs (AMD EPYC, Intel Xeon).", "r²SCAN+rVV10 forces at displaced structures, for vibrations, in the DFT code (125 atoms): 2,915 s on 8 vCPUs (Intel Xeon).", "run in the DFT code that needed more memory, 2 runs: 115 to 253 s each on 8 vCPUs (AMD EPYC, Intel Xeon).", "r²SCAN+rVV10 single point, 2 runs (125 atoms): 183 to 565 s each on 16 vCPUs (Intel Xeon).", "rev-vdW-DF2 and RPBE single points (125 atoms): 124 s on 8 vCPUs (Intel Xeon).", "HSE06 single point (125 atoms): 1,126 s on 8 vCPUs (Intel Xeon).", "ωB97M-V single point (125 atoms): 3,446 s on 8 vCPUs (Intel Xeon)."]}